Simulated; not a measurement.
{"material": "amorphous Cu₂₅Nb₁₈.₈Ni₁₈.₈Ti₁₈.₈Zr₁₈.₈", "nominal_atomic_percent": {"Cu": 25.0, "Nb": 18.8, "Ni": 18.8, "Ti": 18.8, "Zr": 18.8}, "how_its_cells_were_made": "The learned potential PET-MAD-S 1.6 cooled 6 melts of about 101 atoms (starting temperature 1900 to 2200 K) at 15 to 17 K/ps, with its pressure corrected to DFT's, to 45% of their starting temperature, and then to 300 K in a few ps. VASP, in r²SCAN at one k-point, without spin, then relaxed each glass's atoms and volume at 0 K. So fast a quench leaves more disorder than a real glass has, and the composition may really crystallise or unmix.", "cells": 6, "density": {"method": "The volume that VASP's r²SCAN gave after the learned potential's quench.", "known_error": "Against 31 measured amorphous metals it was 3% high on average, and its root-mean-square error in a change was 9%.", "g_per_cm3": 7.41}, "resistivity": {"method": "Calculated by the Kubo–Greenwood formula, in r²SCAN without spin, by our plane-wave PAW DFT code, at 500 eV on a shifted 3×3×3 mesh. The formula's delta function is broadened to a half-width of 0.1 eV at 1/e of its height. The cells' conductivities are averaged over the axes and then over the cells. The structure is VASP's relaxed one, with no thermal motion, so the temperature enters only by the Fermi function. Spin–orbit coupling, localisation beyond the cell, and a real sample's impurities, voids and surfaces are left out.", "known_error": "It narrowly missed our bar on 93 measured amorphous metals with under 40% of Mn, Fe and Co. It was about 10% low on average, and the root-mean-square error of the logarithm was 26% (32% among films), against 53% for one constant. By a split made afterwards, the 71 that are based on transition metals give 21% against 28%, with 83% of clearly different pairs in the right order, where our bar is 85%. All ten that measure over 300 µΩ cm came out at 0.4 to 0.7 of that. Only one of the 93 held nitrogen, and none was a boride or phosphide of an early transition metal.", "numerical_tests": "In tests on other cells, a 4×4×4 mesh moved seven resistivities by −2 to +7%. In PBEsol, 200 atoms moved three glasses' by about 1%, and raised a better conductor's by 19%. Our own sum on VASP's matrix elements agreed within 3% in three cells, in r²SCAN and PBEsol.", "cautions": ["Some of these results are doubtful; see the notes after them."], "at_300_k_microohm_cm": 162.0, "its_standard_error_over_the_cells": 4.0, "by_cell_microohm_cm": {"1": 164.0, "2": 157.0, "3": 176.0, "4": 148.0, "5": 169.0, "6": 160.0}, "at_other_broadenings_microohm_cm": {"0.05 eV": 167.0, "0.2 eV": 155.0, "0.4 eV": 149.0}, "notes_on_the_results": {"cautions": ["In cells 1 and 5, the program found no broadening at which the conductivity is level at 300 K.", "Among the checked alloys that were calculated at 100 to 200 µΩ cm, one constant did as well as this method (22%), so a small difference from another such alloy may not be real."]}}, "thermal_conductivity": {"method": "The electrons' part is from the same Kubo–Greenwood sums, in r²SCAN without spin, by our plane-wave PAW DFT code. The vibrations' part is by the harmonic theory of Allen and Feldman, in r²SCAN without spin, by our plane-wave PAW DFT code. That relaxed the atoms of cells 1 and 2 again, and found the force constants by perturbation theory, at 500 eV and Γ with the levels smeared by 0.2 eV. They were interpolated to 4×4×4 wavevectors, and the theory's delta function was given a standard deviation of 0.52 to 0.53 meV. The structure is frozen at every temperature. Anharmonicity and the long free paths of sound waves are left out.", "known_error": "It failed our check on 17 totals from laboratories, with a root-mean-square error of the logarithm of 44%, against 42% for a guess from one resistivity for all. Without one paper's three Fe–Sn films, whose values are indirect, those are 27 and 39%. By a split made afterwards, the seven non-magnetic ones, all bulk glasses of Zr or Pd, give 9 and 15%, but are too few to judge by. The electrons' part has the resistivity's error. In five non-magnetic glasses the vibrations' part was 0.4 to 0.8 of what the measured total leaves after the Wiedemann–Franz law. Only room temperature was compared.", "cautions": ["Some of these results are doubtful; see the notes after them."], "total_at_300_k_w_per_m_k": 5.34, "electrons_part_at_300_k_w_per_m_k": 4.64, "their_lorenz_number_v2_per_k2": 2.5e-08, "vibrations_part_at_300_k_w_per_m_k": 0.7, "total_by_temperature_w_per_m_k": {"100 K": 2.05, "150 K": 2.91, "200 K": 3.73, "250 K": 4.54, "300 K": 5.34, "400 K": 6.95, "500 K": 8.56, "600 K": 10.2}, "notes_on_the_results": {"cautions": ["In cell 2, some interpolated modes away from Γ are imaginary, and are left out."]}}, "thermopower": {"method": "The same Kubo–Greenwood sums, in r²SCAN without spin, by our plane-wave PAW DFT code.", "known_error": "It isn't converged in the mesh or the broadening, and halving or doubling that flipped its sign in about a third of 270 alloys. In three papers' nine glasses, eight of them based on Ca or Ga, its sign was right, and its root-mean-square error was 4 µV/K, against 6 for guessing zero. It didn't follow their changes with composition.", "at_300_k_microvolt_per_k": 0.2, "its_standard_error_over_the_cells": 1.0, "at_other_broadenings_microvolt_per_k": {"0.05 eV": -0.2, "0.2 eV": 1.2}}, "density_of_states": {"method": "Our sums over the same levels, in r²SCAN without spin, by our plane-wave PAW DFT code, each broadened by exp(−x²/s²) with s = 0.15 eV, and counting both spins.", "known_error": "It wasn't checked against measurements. A measured Sommerfeld coefficient is larger than the bare one, by the electrons' coupling to vibrations and spins.", "at_the_fermi_level_per_ev_and_atom": 0.88, "bare_sommerfeld_coefficient_mj_per_k2_and_mole_of_atoms": 2.1, "by_depth_below_the_fermi_level_per_ev_and_atom": {"0.5 eV": 0.99, "1 eV": 1.0, "1.5 eV": 1.09, "2 eV": 1.49, "2.5 eV": 1.66, "3 eV": 1.74, "3.5 eV": 1.92, "4 eV": 1.84, "4.5 eV": 1.04, "5 eV": 0.34, "5.5 eV": 0.21, "6 eV": 0.14, "6.5 eV": 0.11, "7 eV": 0.09, "7.5 eV": 0.06, "8 eV": 0.01}}, "thermodynamics": {"method": "Our harmonic sums over the modes of cells 1 and 2, in r²SCAN without spin, by our plane-wave PAW DFT code, at constant volume and with no part for electrons or spins.", "known_error": "They weren't checked against measurements. They leave out anharmonicity, expansion, the glass transition and the configurational entropy.", "heat_capacity_j_per_g_k": {"100 K": 0.228, "150 K": 0.286, "200 K": 0.313, "250 K": 0.326, "300 K": 0.335, "400 K": 0.343, "500 K": 0.347, "600 K": 0.349}, "vibrational_entropy_at_300_k_j_per_k_and_mole_of_atoms": 34.5, "zero_point_energy_mev_per_atom": 30.2}, "run_times": ["r²SCAN ground state and Kubo–Greenwood sums in our DFT code, 6 runs (101 to 103 atoms): 343 to 445 s each on 16 vCPUs (AMD EPYC).", "r²SCAN relaxation, perturbation theory and Allen–Feldman sums in our DFT code, 2 runs (101 atoms): 941 to 1,004 s each on 16 vCPUs (AMD EPYC)."]}